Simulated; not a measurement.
{"step": "NbCp(CO)4* + H* → Nb(CO)4* + CpH*", "abbreviations": {"CpH": "cyclopentadiene, C5H6", "Cp": "cyclopentadienyl, C5H5"}, "face": "NbSi₂(10-12)", "about": "Part of a network of reactions for the thermal atomic layer deposition of NbSi2 on itself. The slab was cut from the crystal at rev-vdW-DF2's lattice (a = 4.810, c = 6.607 Å), and is 7.6 Å thick, with its lowest 52% of atoms held and Si outermost. In rev-vdW-DF2 it had the lowest surface energy, by only 1 to 3%, of 24 endings of 6 low-index faces that aren't polar, each in its smallest cell, at chemical potentials midway between those of the film's equilibria with its two neighbouring solids. In rev-vdW-DF2's tests of this slab with Cl, CO and an adatom, a finer k-mesh than the energies' moved an energy of adsorption by up to 0.006 eV (0.5%), a wider cell (where the site was the same) by 0.01 eV (1.0%), and more held layers by 0.03 eV (2.5%), where the percentages are of those energies' mean size.", "method": "Plane-wave PAW DFT in our DFT code. rev-vdW-DF2 made the structures and vibrations, from starts that learned potentials proposed, and r²SCAN+rVV10, optB88-vdW and RPBE are single points on those structures. optB88-vdW is close kin to rev-vdW-DF2, so their agreement shows little, and RPBE has no dispersion, so it binds large fragments too weakly. A star marks what is adsorbed. Each fragment is alone in its cell on a clean face, where a film that grows is crowded and rough. Energies are electronic, with no zero-point energy unless they say so. The slab is Nb36Si80, with its lowest 60 atoms held, in a cell of 2.05 nm² by 25 Å, with a dipole correction. Its k-mesh is 2×2 shifted for structures and 2×2 shifted for energies, which are extrapolated from a Gaussian smearing of 0.2 eV. Each energy had a search for lower electronic states. rev-vdW-DF2's also tested for a magnet, and the other methods have spin only where it found one. Wavenumbers are with the slab held still, so by the reduced mass the stretch of a bond to one of its atoms is too low, by up to about half where that atom is much the lighter. Reactants and products are each at their lowest found, and apart, from runs that aren't among those timed here. For a metal complex that any cycle doses, a whole silane, H2, O2, O3 and N2O, that is only among the forms in which it lands from the gas. Atoms count as bonded within 1.22 times the sum of their covalent radii plus 0.1 Å, and hollows of different stacking aren't told apart.", "search": "The learned potential PET-MAD began 64 scans, and refined the lowest, which it also tried at 24 other places. Another learned potential climbed from 32 copies of the lowest tops. A second search began from a low pose of NbCp(CO)4* that DFT had relaxed. DFT tried 2 of the lowest paths, and a lower one may exist. Moves between sites and conformers are taken to be faster than the step. One calculator jumped between all these structures, which is the likely cause of any warning on its trajectory's energy.", "known_errors": ["Against 15 barriers of small molecules on Ru, Rh, Ir and NiAl, derived from measurements (three are those of functionals that match molecular beams, one of them RPBE), the mean absolute error was 0.41 eV (46% of the mean size) in rev-vdW-DF2, 0.50 (55%) in r²SCAN+rVV10, 0.35 (39%) in optB88-vdW and 0.16 (18%) in RPBE. On average rev-vdW-DF2 put the 7 from the gas 0.56 eV (77%) too low, the 5 splittings on the surface 0.29 eV (31%) too low and the 3 recombinations 0.28 eV (22%) too high. In rev-vdW-DF2, 29 differences between them of over 0.2 eV (0.87 on average) were 58% off, and 86% had the right sign. So rev-vdW-DF2 missed our pass mark (0.2 eV and 25%, with differences under 50% off and 85% right in sign). RPBE met it. Trends between faces are barely tested. No measured case had a halogen, a precursor or a large ligand, or was on Mo or a silicide.", "In all 26 whole reactions that were checked against tabulated enthalpies (of metal halides, carbonyls and RuO₄), all four methods put the way from the gaseous precursor to the film too far uphill, by a mean 1.6 to 1.9 eV a molecule (47% to 57% of the mean size). Their spread doesn't show this error, and how it's shared among the steps is unknown.", "A random 162 steps were searched again on PET-MAD alone, about three times as hard and from another seed. In rev-vdW-DF2 its top was over 0.1 eV lower (about 14% of a typical barrier) in 24, and that much higher in 11. Only 10 of the lower ones were converged saddles that lead to the products, and those were at most 0.5 eV lower.", "As a test of the program alone, VASP made r²SCAN+rVV10 single points on the same structures for 1099 steps of smaller fragments without spin. Its barriers differed from our DFT code's by a mean 0.004 eV (0.6% of their mean size), and by at most 0.03."], "outcome": "The top is a saddle that was converged on DFT's forces, with a negative curvature along its mode. DFT relaxations from its two sides gave the structures before and after it. Those could stop at 0.05 eV/Å, so either may be a shelf and no true minimum. It's the highest point of a path of several stages, not all of which DFT followed.", "top_above_the_reactants_eV": {"rev-vdW-DF2": 1.93, "r²SCAN+rVV10": 2.15, "optB88-vdW": 1.82, "RPBE": 1.72, "range": "0.43 eV, 23% of their mean size (0.33 eV without RPBE)"}, "reaction_energy_eV": {"rev-vdW-DF2": -0.64, "r²SCAN+rVV10": -0.65, "optB88-vdW": -0.61, "RPBE": -0.7, "range": "0.09 eV, 14% of their mean size (0.04 eV without RPBE)", "signs": "agree"}, "rates": {"about": "By transition-state theory, at kT/h over the highest in free energy of the top and the two sides, with no tunnelling, diffusion or count of equivalent paths. Where two fragments meet, a constant is per site, and is to be multiplied by both coverages. The adsorbate's atoms vibrate harmonically on a rigid slab, with imaginary modes and those under 50 cm⁻¹ raised to that, which understates the entropy of what is loosely bound.", "°C": [200, 300, 400], "forward": {"rev-vdW-DF2_zero_point_change_to_the_top_eV": -0.11, "rev-vdW-DF2_prefactor_over_the_top_at_300_°C_per_s": "3.1e+13", "log10_rate_constant_per_s": {"rev-vdW-DF2": [-6.0, -2.5, 0.0], "r²SCAN+rVV10": [-8.4, -4.5, -1.7], "optB88-vdW": [-4.8, -1.5, 0.8], "RPBE": [-3.8, -0.7, 1.5], "range": [4.6, 3.8, 3.2], "range_without_RPBE": [3.6, 3.0, 2.5]}}, "backward": {"rev-vdW-DF2_zero_point_change_to_the_top_eV": -0.19, "rev-vdW-DF2_prefactor_over_the_top_at_300_°C_per_s": "3.7e+13", "log10_rate_constant_per_s": {"rev-vdW-DF2": [-11.8, -7.3, -4.1], "r²SCAN+rVV10": [-14.4, -9.4, -5.9], "optB88-vdW": [-10.4, -6.2, -3.1], "RPBE": [-10.3, -6.1, -3.1], "range": [4.1, 3.3, 2.8], "range_without_RPBE": [4.0, 3.2, 2.8]}}}, "in_rev-vdW-DF2": {"apart": {"NbCp(CO)4*": "Nb to 1 Nb and 2 Si; C to 1 Nb and 1 Si; O to 1 Nb (×2); C to 2 Nb", "H*": "H to 1 Nb and 1 Si", "Nb(CO)4*": "Nb to 2 Nb and 5 Si; C to 2 Nb and 1 Si; O to 2 Nb", "CpH*": "C to 1 Nb (×2); C to 1 Si (×2)"}, "along_the_path": {"before": {"eV_against_the_top_on_the_structures_mesh": -1.43, "parting_Nb1–C6_Å": 2.39, "forming_C8–H20_Å": 3.21, "bonded": "Nb to 1 Nb and 2 Si; C to 1 Nb and 1 Si; O to 1 Nb (×2); C to 2 Nb; H to 1 Si"}, "top": {"eV_against_the_top_on_the_structures_mesh": 0.0, "parting_Nb1–C6_Å": 2.52, "forming_C8–H20_Å": 1.71, "bonded": "Nb to 1 Nb and 2 Si; C to 1 Nb and 1 Si; O to 1 Nb; C to 1 Nb; H to 1 Si"}, "after": {"eV_against_the_top_on_the_structures_mesh": -1.28, "parting_Nb1–C6_Å": 2.6, "forming_C8–H20_Å": 1.11, "bonded": "Nb to 1 Nb and 2 Si; C to 1 Nb and 1 Si; O to 1 Nb; C to 1 Nb"}}, "at_the_top": {"bonds_to_the_slab_Å": {"Nb1–Si(s)": [2.72, 2.86], "Nb1–Nb(s)": [3.25], "C16–Si(s)": [2.02], "C16–Nb(s)": [2.66], "O17–Nb(s)": [2.27], "C18–Nb(s)": [2.07], "H20–Si(s)": [1.7]}, "own_bonds_Å": {"Nb1–C4": 2.58, "C2–C4": 1.45, "Nb1–C6": 2.52, "C4–C6": 1.42, "C6–C8": 1.46, "C2–C10": 1.38, "C8–C10": 1.44, "Nb1–C12": 2.11, "C12–O13": 1.15, "Nb1–C14": 2.08, "C14–O15": 1.16, "Nb1–C16": 2.1, "C16–O17": 1.25, "Nb1–C18": 2.37, "Nb1–O19": 2.32, "C18–O19": 1.22}, "bader_charge_e": -1.56, "bader_charges_e": {"Nb1": 1.56, "C2": -0.03, "C4": -0.15, "C6": -0.19, "C8": -0.07, "C10": -0.02, "C12": 0.86, "O13": -1.09, "C14": 0.78, "O15": -1.12, "C16": 0.01, "O17": -1.14, "C18": 0.28, "O19": -1.15}, "work_function_eV": {"clean": 4.98, "with_it": 4.83}, "d_band_centre_of_the_bonded_atoms_when_clean_eV": 0.62, "largest_move_of_a_slab_atom_Å": 0.4, "wavenumbers_cm-1": "1043i 43 47 50 64 76 92 98 114 119 128 133 156 161 223 246 276 285 344 363 374 377 396 414 431 439 455 466 509 542 566 578 712 733 749 797 805 833 884 973 988 1011 1046 1060 1098 1106 1232 1284 1339 1375 1417 1466 1591 1936 1989 2975 3088 3110 3119 3135", "structure_Å": "Nb1 0.00 0.00 1.88; C2 -2.44 -0.01 4.21; H3 -2.25 -0.41 5.21; C4 -1.65 1.03 3.58; H5 -1.05 1.75 4.13; C6 -2.17 1.23 2.27; H7 -2.03 2.13 1.68; C8 -3.29 0.31 2.11; H9 -3.53 -0.17 1.16; C10 -3.41 -0.43 3.34; H11 -4.11 -1.25 3.50; C12 0.90 -0.45 3.74; O13 1.46 -0.69 4.71; C14 0.80 1.90 2.19; O15 1.28 2.92 2.45; C16 2.03 -0.24 1.40; O17 3.25 -0.06 1.59; C18 -1.15 -1.78 0.81; O19 -1.13 -2.02 2.01; H20 -4.66 1.20 1.61; Nb(s) -0.86 -1.00 -1.09; Si(s) 0.05 1.51 -0.38; Si(s) 1.45 -1.50 -0.08; Nb(s) 3.76 -0.24 -0.62; Si(s) -5.46 1.64 0.18"}}, "notes": ["Whatever has over nine atoms other than H is in a wider cell than the rest. Each energy is taken against its own cell's clean slab."], "notes_on_the_results": {"doubts": ["Nb(CO)4* moves an atom of the slab by 1.3 Å, so it doesn't simply lie on the face as that was cut."]}, "run_times": ["a search for a fragment's poses with the learned potential PET-MAD (135 atoms): 2,219 s on 16 vCPUs (Intel Xeon).", "a search for a step's saddles with the learned potential PET-MAD, 2 runs (136 atoms): 7,423 to 11,730 s each on 16 vCPUs (AMD EPYC, Intel Xeon).", "rev-vdW-DF2 search for a saddle and its ends in our DFT code, with the learned potential PET-MAD choosing the steps, 2 runs (136 atoms): 2,714 to 5,324 s each on 16 vCPUs (AMD EPYC, Intel Xeon).", "rev-vdW-DF2 relaxation of a slab in our DFT code (116 atoms): 73 s on 16 vCPUs (AMD EPYC).", "rev-vdW-DF2 single point on a slab in our DFT code, with a search for lower electronic states, 3 runs (116 to 136 atoms): 48 to 345 s each on 16 vCPUs (AMD EPYC).", "r²SCAN+rVV10 single point on a slab in our DFT code, with a search for lower electronic states, 2 runs (116 to 136 atoms): 128 to 156 s each on 16 vCPUs (AMD EPYC).", "optB88-vdW single point on a slab in our DFT code, with a search for lower electronic states, 2 runs (116 to 136 atoms): 54 to 63 s each on 16 vCPUs (AMD EPYC).", "RPBE single point on a slab in our DFT code, with a search for lower electronic states, 2 runs (116 to 136 atoms): 42 to 124 s each on 16 vCPUs (AMD EPYC, Intel Xeon).", "searches for saddles and their ends with a learned potential, and not DFT (136 atoms): 44 s on one shared H100.", "rev-vdW-DF2 force constants of an adsorbate by finite differences in our DFT code, 4 runs (136 atoms): 940 to 2,557 s each on 16 vCPUs (AMD EPYC, Intel Xeon)."]}